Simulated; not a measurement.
{"formula": "BaPr2MnS5", "space_group": "I4/mcm", "property": "lattice thermal conductivity", "of": {"temperature_K": 300}, "method": {"name": "the phonons' Boltzmann equation with three-phonon, four-phonon and isotope scattering but none by spins, and wave-like tunnelling between branches, on forces from r²SCAN", "program": "Our DFT code, phono3py 4.13 and FourPhonon 1.3, with our own scripts for the force constants", "known_error": "In our test of r²SCAN near 300 K on 44 crystals that are bonded in three dimensions, it lay typically 13% above single crystals' measured values and 50% above polycrystals', and one in ten was off by a factor of 2. None of those was a metal or a magnet, or held hydrogen."}, "notes": ["The conductivity is a mean over directions, for the perfect lattice as it is at 0 K, whether or not that survives to this temperature.", "The force constants were fitted to the forces in 66 randomly displaced supercells, with Born charges found by perturbation theory in our DFT code with PBEsol+U, on the crystal as relaxed in that, with a U of 3.9 eV on Mn.", "The forces are those of the antiferromagnetic state that was calculated, at 0 K. Heat that the spins carry is left out, and so is their scattering of phonons. That scattering would lower the lattice's part, above all where the spins are disordered. In our test at 300 K, MnF₂, MnO and MnTe, and NiO and Fe₂O₃ with a U, came out at 0.7 to 1.4 times their measured conductivities, but Cr₂O₃ at 3.4 times.", "The strongest bonds set the cubic forces' share, which says little of a loosely held atom.", "The carriers' medians are weighted by the heat that each mode carries, and that of the free path needn't be the product of the other two. These medians follow whichever modes still carry the heat, so more scattering can raise them.", "Branches are counted from the lowest at each wavevector.", "The phonons' mesh has 490 wavevectors, and a listed mode's share of the heat is that of all its equivalent wavevectors together. The modes nearest Γ also stand for the longer waves that the mesh misses, so their shares, and those of the lowest frequencies, depend on the mesh.", "Tunnelling between branches is in the conductivity, and is left out of the shares of the heat and of the medians.", "The 4f levels of Pr, which scatter phonons and hold heat in a real crystal, are left out.", "An element's sites are numbered in the order in which the structure lists them.", "The heat capacity and the diffusivity too are the vibrations' alone.", "Wavevectors q are in the reciprocal axes of the conventional cell.", "Our tests of these vibrations against measurement had no crystal with a partly filled 4f shell in the core.", "The remaining notes are on the crystal's structure and ground state.", "Pr is calculated as trivalent, with its 4f electrons held in the core, so their moment and levels are left out. Its PAW file is pslibrary's, regenerated with an added f projector that was set by agreement with VASP.", "r²SCAN can choose the wrong magnetic order, or give one to a crystal that really has none."], "caution": "The crystal's structure or ground state is in some doubt; see the notes after the results.", "structure": {"cell": {"a": 7.963, "c": 13.801}, "sites": [["Ba", "4a", 0, 0, 0.25], ["Pr", "8h", 0.1618, 0.6618, 0], ["Mn", "4b", 0, 0.5, 0.25], ["S", "4c", 0, 0, 0], ["S", "16l", 0.1508, 0.6508, 0.3659]], "relaxed_in": "r²SCAN", "starting_structure": "a measured one from the Crystallography Open Database"}, "values": {"conductivity_W_per_m_K": 1.3, "conductivity_by_axis_W_per_m_K": {"a": 1.3, "b": 1.3, "c": 1.1}, "isotopically_pure_conductivity_W_per_m_K": 1.3, "conductivity_in_100_nm_grains_W_per_m_K": 1.0, "conductivity_by_axis_within_one_100_nm_grain_W_per_m_K": {"a": 1.1, "b": 1.1, "c": 0.94}, "frequency_below_which_heat_is_carried_in_100_nm_grains_cm-1": {"50%": 48, "90%": 161}, "percent_of_heat_by_the_lowest_three_branches_in_100_nm_grains": 61, "lattice_thermal_diffusivity_mm2_per_s": 0.79, "isochoric_heat_capacity_MJ_per_m3_K": 1.59, "heat_carriers": {"median_free_path_nm": 14, "median_speed_km_per_s": 2.3, "median_lifetime_ps": 5.9, "percent_of_heat_capacity_that_carries_half_the_heat": 0.69}, "frequency_below_which_heat_is_carried_cm-1": {"50%": 40, "90%": 143}, "percent_of_heat_by_frequency_cm-1": {"0 to 25": 23, "25 to 50": 40, "50 to 75": 10, "75 to 100": 9, "100 to 125": 6, "125 to 150": 4, "150 to 175": 3, "175 to 200": 1, "200 to 225": 1, "over 225": 4}, "percent_of_heat_by_branch": {"1": 19, "2": 26, "3": 24, "4": 1, "5": 1, "6": 1, "7 to 54": 29}, "modes_that_carry_the_most_heat": [{"branch": 3, "at": "q = (1/7, 0, 0)", "equivalent_wavevectors": 4, "frequency_cm-1": 27, "speed_km_per_s": 4.4, "lifetime_ps": 20, "percent_of_heat": 6.0}, {"branch": 2, "at": "q = (1/7, 0, 0)", "equivalent_wavevectors": 4, "frequency_cm-1": 17, "speed_km_per_s": 2.8, "lifetime_ps": 47, "percent_of_heat": 5.6}, {"branch": 3, "at": "q = (1/7, 0, 1/5)", "equivalent_wavevectors": 8, "frequency_cm-1": 34, "speed_km_per_s": 4.2, "lifetime_ps": 9.6, "percent_of_heat": 4.0}, {"branch": 1, "at": "q = (1/7, 0, 1/5)", "equivalent_wavevectors": 8, "frequency_cm-1": 20, "speed_km_per_s": 2.5, "lifetime_ps": 25, "percent_of_heat": 3.8}, {"branch": 3, "at": "q = (0, 0, 1/5)", "equivalent_wavevectors": 2, "frequency_cm-1": 22, "speed_km_per_s": 4.6, "lifetime_ps": 31, "percent_of_heat": 3.6}, {"branch": 2, "at": "q = (1/7, 0, 1/5)", "equivalent_wavevectors": 8, "frequency_cm-1": 21, "speed_km_per_s": 2.7, "lifetime_ps": 19, "percent_of_heat": 3.2}, {"branch": 3, "at": "q = (1/7, 1/7, 1/5)", "equivalent_wavevectors": 8, "frequency_cm-1": 44, "speed_km_per_s": 4.1, "lifetime_ps": 6.8, "percent_of_heat": 2.5}, {"branch": 3, "at": "q = (1/7, 1/7, 0)", "equivalent_wavevectors": 4, "frequency_cm-1": 40, "speed_km_per_s": 4.3, "lifetime_ps": 9.7, "percent_of_heat": 2.3}], "heat_capacity_weighted_anharmonic_linewidth_percent_of_frequency": 3.8, "cubic_forces_at_classical_thermal_displacements_percent_of_harmonic": 18, "four_phonon_percent_of_heat_carrying_phonons_scattering": 11, "tunnelling_percent_of_conductivity": 20}, "ground_state": {"method": "r²SCAN", "program": "our DFT code", "energy_above_hull_meV_per_atom": 0, "magnetic_order_without_4f_moments": "antiferromagnetic"}, "notes_on_the_results": {"notes": ["The conductivity would be 11% higher without four-phonon scattering, and unchanged in the relaxation-time approximation.", "Our own correction for the longest sound waves, which phono3py's mesh samples poorly, gives 12% of the conductivity.", "The grains' walls are taken to scatter every phonon. The conductivity in grains includes 0.25 W/(m K) of tunnelling, which was calculated again with the walls' scattering added to the modes' widths. The values by axis within one grain include tunnelling.", "Tunnelling isn't calculated again for the mean values without four-phonon scattering and with one isotope of each element, but is held at 0.25 W/(m K).", "By the fitted force constants, the lowest optical mode at Γ is 58 cm⁻¹, moving the atoms mostly along c, with 92% of its kinetic energy on Ba; and the lowest mode of the waves that double the cell, at the zone-boundary point q = (0, 0, 1), is 45 cm⁻¹, moving the atoms mostly perpendicular to c, with 61% of its kinetic energy on Pr and 22% on S (18% on S2). A mode can be low because its atoms are heavy, so these shares needn't show which atom is held most loosely.", "A separate calculation of its harmonic spectrum, by frozen waves, found no imaginary mode at its own wavevectors.", "The remaining notes are on the crystal's structure and ground state.", "Without a U, the gap in r²SCAN of a compound with moments on an open d shell can be several times too narrow."]}, "run_times": {"this_property": ["Drawing of randomly displaced supercells: 1 s on 4 vCPUs (AMD EPYC).", "Our DFT code, r²SCAN single point, 70 runs (spin-polarised): from 15 s (54 atoms, 4 k-points) to 2.4 min (90 atoms, 12 k-points) on 16 vCPUs, summing to 45 min.", "Our DFT code, PBEsol+U single point, 2 runs (18 atoms, spin-polarised): 38 s (3×3×3 k-mesh) and 80 s (5×5×5 k-mesh) on 4 vCPUs (AMD EPYC).", "Our DFT code, PBEsol+U relaxation (18 atoms, 3×3×3 k-mesh, spin-polarised, 6 steps): 2.7 min on 4 vCPUs (AMD EPYC).", "Our DFT code, PBEsol+U single point with band energies, 3 runs (18 atoms, 5×5×5 k-mesh, spin-polarised): from 27 s (bands at 23 k-points) to 84 s (bands at 41 k-points) on 16 vCPUs, summing to 2.4 min.", "Our DFT code, PBEsol+U DFPT permittivity and Born charges with their ground state (18 atoms, 75 k-points, 144-point k-mesh for the field's response in a reduced basis, spin-polarised): 8.2 min on 16 vCPUs (AMD EPYC).", "phono3py and FourPhonon, phonon Boltzmann transport with three-phonon scattering and randomly sampled four-phonon processes, after a fit of force constants to given forces (18 atoms, 490 three-phonon q-points): 3.6 min on 16 vCPUs (Intel Xeon).", "Together these used 16 vCPU-hours."]}}